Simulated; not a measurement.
{"formula": "Tl2HgSnTe4", "space_group": "I-42m", "property": "piezoelectric response", "method": {"name": "r²SCAN+rVV10, from the Berry phases and stresses of strained cells, the Born charges and the vibrations at Γ, at 0 K, with the response to a field in r²SCAN", "program": "dft", "known_error": "In our tests of r²SCAN on three crystals like wurtzite, d₃₃ was 2 to 20% from the measured one, and a soft crystal's coefficients, or those whose electrons' and atoms' parts largely cancel, can be much further off."}, "notes": ["The coefficients are the independent ones of one domain, in Voigt's notation, with x along a and y in the plane of a and b. e is for a held strain, and d for a free crystal. Both change sign in the inverted crystal.", "The values leave out spin–orbit coupling."], "caution": "The crystal's structure or ground state is in some doubt; see the notes after the results.", "structure": {"cell": {"a": 8.491, "c": 7.223}, "sites": [["Tl", "4c", 0, 0.5, 0], ["Hg", "2a", 0, 0, 0], ["Sn", "2b", 0, 0, 0.5], ["Te", "8i", 0.1819, 0.1819, 0.2606]], "relaxed_in": "r²SCAN+rVV10", "starting_structure": "a measured one from the Crystallography Open Database"}, "values": {"largest_longitudinal_e_C_per_m2": 0.18, "largest_longitudinal_d_pC_per_N": 5.7, "largest_shear_d_pC_per_N": 10.2, "size_of_hydrostatic_d_pC_per_N": 0.0, "largest_longitudinal_g_mV_m_per_N": 20.5, "largest_thickness_coupling_k2_percent": 0.2, "largest_shear_thickness_coupling_k2_percent": 0.6, "largest_clamped_film_e31f_C_per_m2": 0.17, "largest_harvesting_figure_GPa": 0.11, "e_C_per_m2": {"e14": 0.15, "e36": 0.16}, "d_pC_per_N": {"d14": 9.7, "d36": 10.2}, "elastic_constants_GPa": {"C11": 39.6, "C12": 19.5, "C13": 17.4, "C33": 56.7, "C44": 15.8, "C66": 15.7}}, "ground_state": {"method": "r²SCAN+rVV10", "program": "dft", "energy_above_hull_meV_per_atom": 0, "magnetic_order": "none"}, "notes_on_the_results": {"notes": ["The longitudinal e is largest in size along (x, y, z) = (0.58, 0.58, 0.58), at +0.18 C/m². Of that, −0.14 comes from the electrons with the atoms held, and +0.32 from the atoms' shifts, to which the vibration at 73 cm⁻¹ (81% Te, by kinetic energy) gives +0.26.", "A plate's most nearly longitudinal thickness vibration has a coupling k² of up to 0.2%, with the plate's normal along (x, y, z) = (0.60, 0.60, 0.52). Along it, the static permittivity with the cell held is 30.8, and the stiffness against stretching is 48 GPa. A shear thickness vibration's k² is up to 0.6%, with the normal along the lattice's [110]. Its motion is along (x, y, z) = (0.00, 0.00, 1.00), with an e of 0.15 C/m² in size and a stiffness at zero field of 15.8 GPa. The static permittivity along that normal is 27.3.", "In a film that its substrate holds in the plane, the transverse coefficient e₃₁,f, which is the charge on its faces for a stretch in the plane, is up to 0.17 C/m² in size, with the film's normal along (x, y, z) = (0.53, 0.72, 0.45). With that normal, e₃₁,f is −0.17 C/m² for a stretch along (x, y, z) = (−0.55, −0.11, 0.83), against −0.11 for one across that. Of the −0.17, +0.18 comes from the electrons with the atoms held, and −0.35 from the atoms' shifts, to which the vibration at 73 cm⁻¹ (81% Te, by kinetic energy) gives −0.36. The harvesting figure e₃₁,f²/ε is up to 0.11 GPa, with the normal along (x, y, z) = (0.51, 0.75, 0.42), where the film's relative permittivity is 29.7.", "In size, the largest longitudinal d is 5.7 pC/N, along (x, y, z) = (0.58, 0.58, 0.58). The largest voltage coefficient g of a plate with electrodes on its faces, which is d over the free crystal's permittivity, both along its normal, is 20.5 mV m/N, along (x, y, z) = (0.60, 0.60, 0.53). The largest shear coefficient of any cut is 10.2 pC/N in size, with the field along c, and the shear in the plane normal to the field. The crystal isn't polar, so an equal pressure on all sides gives no polarisation.", "The remaining notes are on the crystal's structure and ground state.", "In r²SCAN+rVV10, a gap as narrow as this crystal's is often half the real one, or less."]}, "run_times": {"this_property": ["r²SCAN+rVV10 finite-difference Γ-point phonons with their ground state, 2 runs (8 atoms): 60 s (144 k-points) and 3.2 min (576 k-points) on 16 vCPUs (AMD EPYC).", "r²SCAN DFPT permittivity and Born charges with their ground state (8 atoms, 144 k-points, 504-point k-mesh for the density and further k-points of its own for the field's response): 35 min on 4 vCPUs (AMD EPYC 7R43).", "r²SCAN+rVV10 single point with Berry-phase polarisation (8 atoms, 7×7×7 k-mesh): 24 s on 4 vCPUs (AMD EPYC).", "r²SCAN+rVV10 single point with Berry-phase polarisation, 4 runs (8 atoms, 7×7×7 k-mesh): 14 to 19 s each on 16 vCPUs (AMD EPYC), summing to 61 s.", "Together these used 3.8 vCPU-hours."]}}